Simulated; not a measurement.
{"formula": "C7H12O2", "space_group": "P2_1", "property": "band gap under pressure", "method": {"name": "r²SCAN+rVV10, from cells of slightly less and more volume with the shape and atoms relaxed, at 0 K", "program": "dft", "known_error": "In our tests of r²SCAN on nine mostly stiff crystals without moments, the gap's dE/d ln V was on average 1.0 eV from the measured one and its dE/dP 7 meV per GPa, though a soft crystal's error per GPa can be many times that."}, "notes": ["Its molecules, chains or layers are only weakly bound to one another, so the modulus, and any slope per GPa, is rough.", "The remaining notes are on the crystal's structure and ground state.", "In a crystal of molecules, the gap in r²SCAN+rVV10 was typically 35 to 45% narrower than by G₀W₀ in our tests."], "caution": "Some of these results are doubtful; see the notes after them.", "structure": {"cell": {"a": 6.585, "b": 7.347, "c": 7.479, "beta": 110.4}, "sites": [["C", "2a", 0.0175, 0, 0.0352], ["C", "2a", 0.0701, 0.4715, 0.3124], ["C", "2a", 0.0934, 0.1032, 0.6587], ["C", "2a", 0.246, 0.9414, 0.0684], ["C", "2a", 0.2856, 0.4807, 0.4743], ["C", "2a", 0.3279, 0.0673, 0.7832], ["C", "2a", 0.3744, 0.0808, 0.9969], ["H", "2a", 0.0077, 0.3322, 0.2942], ["H", "2a", 0.0443, 0.2417, 0.6799], ["H", "2a", 0.079, 0.0918, 0.5088], ["H", "2a", 0.2453, 0.8099, -0.0006], ["H", "2a", 0.2634, 0.4481, 0.6084], ["H", "2a", 0.3203, 0.9219, 0.2219], ["H", "2a", 0.3525, 0.6182, 0.4855], ["H", "2a", 0.3407, 0.2189, 0.035], ["H", "2a", 0.3732, 0.9304, 0.7518], ["H", "2a", 0.4014, 0.3859, 0.4508], ["H", "2a", 0.434, 0.1612, 0.7439], ["H", "2a", 0.4529, 0.556, 0.9281], ["O", "2a", 0.0469, 0.5378, 0.835], ["O", "2a", 0.1238, 0.5167, 0.1428]], "relaxed_in": "r²SCAN+rVV10", "starting_structure": "a measured one from the Crystallography Open Database"}, "values": {"gap_slope_with_pressure_meV_per_GPa": -84.1, "gap_slope_with_log_volume_eV": 0.96, "least_direct_gap_slope_with_log_volume_eV": 1.0, "hydrostatic_bulk_modulus_GPa": 11.4}, "ground_state": {"method": "r²SCAN+rVV10", "program": "dft", "energy_above_hull_meV_per_atom": 109, "band_gap_eV": 5.32, "magnetic_order": "none"}, "notes_on_the_results": {"notes": ["With 2% less and more volume (steps of 0.02 in ln V), and the shape and atoms relaxed, the pressure changes by +0.25 and −0.21 GPa, which is a bulk modulus of 11.4 GPa. Each 1% of volume changes a by 0.27%, b by 0.50% and c by 0.21%, and the angles too.", "The r²SCAN+rVV10 gap changes by −20 meV when squeezed and by +18 meV when stretched, so dE/d ln V is 0.96 eV and dE/dP is −84.1 meV per GPa.", "The least direct gap changes by −21 meV when squeezed and by +19 meV when stretched, so its dE/d ln V is 1.00 eV and its dE/dP is −87.8 meV per GPa.", "A slope of under 1 eV in the volume is within the method's error, so even its sign is unsure.", "The remaining notes are on the crystal's structure and ground state.", "Its volume ends 7% smaller than in the measured structure from which it began. The calculation leaves out thermal and zero-point expansion."]}, "run_times": {"this_property": ["r²SCAN+rVV10 relaxation in a fixed cell, 9 runs (42 atoms, 120 k-points): from 26 s (1 step) to 91 s (9 steps) on 16 vCPUs (Intel Xeon), summing to 8.4 min.", "r²SCAN+rVV10 single point with band energies, 3 runs (42 atoms, 36 k-points, bands at 52 k-points): 12 to 31 s each on 16 vCPUs, summing to 65 s.", "Together these used 2.5 vCPU-hours."]}}